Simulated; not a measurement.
{"material": "amorphous La₂O₃", "defect": "Ti in place of La", "method": "These results are calculated by density functional theory, in the hybrid HSE06 unless a key names another functional. The film is modelled by 6 periodic cells, with no surface, which were chosen from 9 for a low energy and a wide gap. First the learned potential PET-MAD-S 1.6 quenched them from the melt at about 400 K/ps, with springs to keep hot anions from pairing. r²SCAN then aged each by keeping whichever of over 100 local disturbances lowered it, and r²SCAN+rVV10 relaxed it to zero stress. Plain r²SCAN then relaxed its atoms once more. Each site is a random La atom of a cell. The film only relaxes about the defect, and isn't melted or annealed with it, so an impurity that was there during growth may be bonded otherwise. Our plane-wave PAW DFT code relaxed each charge at fixed volume and spin, first in r²SCAN (500 eV) from distorted starts and from the neighbouring charges' structures, and then in HSE06 (450 eV) from the best of those, at Γ. Spin–orbit coupling and zero-point motion are left out. Charged cells have Kumagai and Oba's correction, and vertical levels that of Gake et al., both in our own code, with the film's dielectric constants from perturbation theory in r²SCAN, at Γ in one to three of its cells.", "known_error": "In our tests, mostly on vacancies, H and main-group guests in oxides and nitrides, a site's thermodynamic level in HSE06 moved by 0.05 eV in VASP at the same structures (root mean square), by 0.2 in a cell four times as large, and by 0.2 with 60% more starts, which moved a mean of six sites by 0.1. Most hardly moved, and a few by 1 eV or more. Those starts moved HSE06's vertical levels by 0.4 eV, and formation energies in both HSE06 and r²SCAN by 0.2, apart from two sites in Si₃N₄. Where we compared them, HSE06's gaps of such cells lay from about 1.5 eV under measured ones (SiO₂ and AlN) to about 1 over (Nb₂O₅), so whether a level near an edge is in a real film's gap isn't settled.", "check_against_measurements": "In HSE06, eleven vertical levels in amorphous oxides were 0.9 eV from measured absorption, photoemission and detrapping energies (root mean square), which misses our bar of 0.6, though an absorption also has the attraction that these leave out. The error in a change was 1.2 eV, against 2.1 for predicting none. HSE06's thermodynamic levels in two silicate glasses failed against redox potentials in melts: under 80% of pairs were in order, and changes were worse than predicting none. A melt compensates each charge and these cells don't, and the errors follow the defect's charge, by about 1 eV for each unit.", "definitions": "A level is the Fermi level at which two relaxed charges are equal in energy, whatever barrier lies between them. A vertical level keeps the atoms of its first charge, and has no attraction between electron and hole. Each method's edges are its own highest filled and lowest empty levels of the same cell with nothing added. They can be tail states, and they and the film's own traps can lie on the miscoordinated atoms that a fast quench leaves. U is the level at which a charge gains an electron less that at which it loses one. It is given only at sites where every carrier is on or beside the defect, and the spin on the Ti changes in both steps with no bond between anions made or broken, so its mean needn't be the difference of the mean levels. A carrier counts as spread if under about half of it lies in a sphere of 15 atoms' volume. So small a cell can't hold a shallow, hydrogen-like state. A state with no unpaired electron is spin-restricted. Each method has its own state of each charge, which is the lowest that it found, except that one with a spread carrier has to be 0.7 eV lower to count, and one with a carrier trapped elsewhere 0.5 eV. Charges that weren't tried can be lower, as the film itself can trap further carriers. A bond is any contact within 0.45 Å of the covalent radii's sum that no third atom bridges at over 80°. Formation energies have the Fermi level at the method's own valence edge, and exchange atoms with ω-Ti and double hcp La. They leave out what the glass itself gained, where undoing the defect shows a gain. If the Ti held all the change, its formal valence would be the charge plus 3. An atom's spin or share is that in its Voronoi cell.", "charges_tried": ["+1", "0", "−1"], "site": "4 of 6", "place_angstrom": [0.75, 4.05, 10.49], "bonds_of_the_La_that_was_there_in_r2scan": "O at 2.34, O at 2.38, O at 2.46, O at 2.51, O at 2.62, O at 2.68, O at 2.85 Å", "the_host_cells_atoms_by_number_of_bonds_in_r2scan": {"La": {"5": 1, "6": 29, "7": 12}, "O": {"3": 2, "4": 48, "5": 13}}, "structure_before_relaxing_made_from_the_r2scan_host": {"lattice_angstrom": [[11.757, 0.444, 0.135], [0.454, 12.668, -0.64], [0.139, -0.635, 12.331]], "positions_angstrom": {"La1": [8.71, 5.43, 1.19], "La2": [9.55, 11.95, 7.87], "La3": [7.86, 2.36, 2.75], "La4": [1.95, 3.36, 6.98], "La5": [11.93, 8.4, 2.04], "La6": [4.25, 1.99, 0.21], "La7": [7.84, 1.66, 11.31], "La8": [10.74, 0.7, 5.07], "La9": [5.92, 7.7, 11.26], "La10": [7.96, 8.59, 8.49], "La11": [1.58, 0.22, 9.69], "La12": [5.89, 8.88, 5.01], "La13": [4.77, 3.44, 4.09], "La14": [8.48, 4.96, 9.33], "La15": [11.64, 6.86, 7.69], "La16": [9.58, 9.23, 5.08], "La17": [1.77, 1.39, 3.23], "La18": [6.97, 2.6, 7.31], "La19": [8.02, 5.66, 5.15], "La20": [7.64, 12.29, 4.85], "La21": [10.27, 7.35, 11.23], "La22": [2.16, 4.77, 1.53], "La23": [5.25, -0.96, 9.1], "La24": [11.74, 10.65, 10.45], "La25": [5.3, 6.48, 2.18], "La26": [1.14, 10.42, 6.13], "La27": [3.4, 10.69, 11.77], "La28": [4.45, 4.34, 10.56], "La29": [5.99, 12.09, 1.92], "La30": [3.02, 10.23, 2.89], "La31": [3.41, 8.79, 8.27], "La32": [8.03, 10.83, 11.3], "La33": [2.44, 7.03, 4.78], "La34": [10.4, 11.67, 1.53], "La35": [8.1, 8.89, 1.88], "La36": [10.56, 2.59, 7.92], "La37": [-0.41, 4.47, 4.18], "La38": [3.42, 0.09, 6.18], "La39": [2.16, 7.85, -0.99], "La40": [11.33, 1.46, 12.9], "La41": [5.42, 6.02, 7.64], "O42": [1.22, 5.28, 5.9], "O43": [2.26, 9.37, 10.19], "O44": [12.27, 3.6, 2.28], "O45": [11.42, 0.79, 2.72], "O46": [8.13, 8.54, 11.21], "O47": [9.83, 7.42, 1.35], "O48": [8.14, 11.16, 1.25], "O49": [3.04, 2.19, 5.17], "O50": [7.15, 7.37, 3.6], "O51": [9.23, 4.46, 3.45], "O52": [9.61, 6.99, 8.87], "O53": [2.68, 3.68, -0.59], "O54": [0.21, 11.49, 8.22], "O55": [11.57, 2.82, 5.55], "O56": [4.14, 5.89, 12.44], "O57": [7.67, 10.12, 3.98], "O58": [8.8, 4.18, 7.06], "O59": [11.78, 2.26, 10.63], "O60": [3.45, 11.12, 7.32], "O61": [9.78, 4.99, 11.3], "O62": [6.14, 4.03, 8.84], "O63": [3.19, -0.22, 2.12], "O64": [0.87, 6.11, 3.08], "O65": [4.05, 6.95, 9.64], "O66": [11.14, 9.86, 0.01], "O67": [1.39, 9.01, 4.0], "O68": [4.2, 7.62, 6.37], "O69": [7.09, 7.39, 6.56], "O70": [13.69, 14.31, 7.12], "O71": [5.5, 10.52, 0.1], "O72": [5.76, 9.51, 9.17], "O73": [6.49, 4.34, 2.66], "O74": [6.12, 1.35, 4.09], "O75": [7.22, -0.28, 10.12], "O76": [0.99, 5.61, 12.44], "O77": [6.4, 1.03, 0.96], "O78": [5.87, 2.76, 11.55], "O79": [8.88, 1.02, 6.71], "O80": [3.78, -0.25, 10.81], "O81": [12.29, 7.08, 9.96], "O82": [5.61, 0.5, 7.2], "O83": [6.84, 6.63, 9.42], "O84": [1.34, 8.31, 6.98], "O85": [6.98, 7.05, 0.62], "O86": [3.42, 2.74, 2.22], "O87": [8.81, 0.43, 3.86], "O88": [9.71, -0.54, 12.38], "O89": [10.12, 6.95, 5.48], "O90": [10.69, 11.2, 5.74], "O91": [6.01, 4.39, 5.95], "O92": [0.95, -0.69, 11.87], "O93": [3.63, 5.39, 3.43], "O94": [8.66, 2.35, 9.26], "O95": [4.29, 8.31, 3.43], "O96": [7.96, 10.53, 6.83], "O97": [9.0, 3.03, 0.78], "O98": [5.02, 11.23, 4.12], "O99": [2.27, 9.46, 0.83], "O100": [10.22, 9.7, 2.94], "O101": [9.67, 10.15, 9.38], "O102": [11.62, 4.51, 8.41], "O103": [2.73, 4.11, 9.02], "O104": [1.92, 11.98, 4.32], "Ti105": [0.75, 4.05, 10.49]}}, "gap_in_hse06_ev": 4.81, "gap_in_r2scan_ev": 3.78, "levels": [{"charges": "+1/0", "above_valence_edge_in_hse06_ev": 3.69, "below_conduction_edge_in_hse06_ev": 1.12, "above_valence_edge_in_r2scan_ev": 3.1}, {"charges": "0/−1", "above_valence_edge_in_hse06_ev": 4.44, "below_conduction_edge_in_hse06_ev": 0.37, "above_valence_edge_in_r2scan_ev": 3.58}], "vertical_levels": [{"from_charge": "0", "to_charge": "+1", "above_valence_edge_in_hse06_ev": 2.13, "below_conduction_edge_in_hse06_ev": 2.69}, {"from_charge": "−1", "to_charge": "0", "above_valence_edge_in_hse06_ev": 3.45, "below_conduction_edge_in_hse06_ev": 1.36}], "u_by_charge_in_hse06_ev": {"0": 0.75}, "gained_by_the_glass_itself_in_hse06_ev": 0.5, "gained_by_the_glass_itself_in_r2scan_ev": 0.55, "states_in_hse06": [{"charge": "+1", "unpaired_electrons": 0, "lowest_of_the_charges_tried_at_fermi_levels": "below 3.69 eV", "formation_energy_in_r2scan_ev": -2.05, "correction_included_in_hse06_ev": -0.02, "bonds_of_the_added_Ti": "O at 1.79, O at 1.83, O at 1.83, O at 1.83 Å", "unpaired_electrons_tried_in_either_method": [0], "starts": {"HSE06": 2, "r²SCAN": 15}, "largest_force_ev_per_angstrom": 0.029, "relaxed_positions_of_atoms_that_moved_over_0.15_angstrom": {"La1": [8.39, 5.42, 1.35], "La2": [10.12, 11.85, 7.85], "La3": [8.12, 1.88, 2.63], "La4": [1.84, 3.15, 6.76], "La5": [11.94, 8.4, 1.86], "La6": [4.49, 1.91, 0.48], "La7": [8.0, 1.92, 11.27], "La8": [11.23, 0.83, 5.55], "La9": [5.95, 8.35, 11.66], "La10": [8.1, 8.82, 8.34], "La11": [1.72, 0.21, 9.51], "La12": [5.75, 8.94, 4.9], "La13": [5.01, 3.52, 4.01], "La14": [7.82, 5.3, 9.29], "La16": [10.56, 9.24, 5.17], "La17": [1.91, 1.69, 3.18], "La18": [7.09, 2.64, 7.16], "La19": [8.1, 5.86, 5.3], "La20": [8.16, 12.21, 4.9], "La21": [10.09, 7.18, 11.18], "La22": [1.89, 4.77, 1.01], "La23": [5.54, -0.19, 9.51], "La24": [12.15, 10.04, 10.27], "La25": [5.03, 6.56, 2.13], "La26": [1.71, 10.27, 6.28], "La27": [2.91, 10.98, 12.12], "La28": [4.12, 3.36, 9.68], "La29": [5.93, 11.83, 2.05], "La30": [2.88, 10.2, 2.89], "La31": [4.26, 9.29, 8.55], "La32": [8.71, 10.8, 11.32], "La33": [2.26, 7.01, 4.84], "La34": [11.04, 11.66, 1.66], "La35": [8.19, 8.89, 2.12], "La36": [10.31, 2.93, 8.26], "La37": [-0.4, 4.52, 3.98], "La38": [3.85, 0.15, 6.22], "La39": [2.58, 7.31, -1.91], "La41": [4.86, 5.92, 7.07], "O42": [1.04, 5.16, 5.89], "O43": [2.78, 9.14, 10.33], "O44": [12.2, 3.6, 2.09], "O45": [12.27, 0.63, 2.2], "O46": [8.04, 8.36, 10.71], "O48": [7.26, 10.52, 0.68], "O49": [3.33, 2.2, 5.15], "O50": [7.0, 7.43, 3.66], "O51": [9.15, 4.65, 3.56], "O52": [9.48, 6.9, 8.81], "O53": [1.95, 3.49, -1.29], "O54": [0.73, 11.01, 8.24], "O55": [12.12, 2.97, 5.07], "O56": [3.5, 5.8, 12.49], "O57": [7.38, 10.44, 3.69], "O58": [8.89, 4.42, 7.16], "O59": [11.11, 2.6, 10.67], "O60": [3.64, 11.45, 7.49], "O61": [8.73, 5.13, 11.3], "O62": [5.85, 4.25, 8.45], "O63": [3.51, 0.37, 1.96], "O64": [1.08, 6.07, 2.82], "O65": [3.08, 5.13, 8.54], "O66": [10.43, 10.13, -0.18], "O67": [1.17, 8.88, 3.84], "O68": [3.77, 8.28, 6.48], "O69": [6.74, 7.41, 6.82], "O70": [12.69, 14.35, 7.06], "O71": [4.44, 10.28, 0.9], "O72": [6.28, 10.18, 9.22], "O73": [6.24, 4.53, 2.2], "O74": [6.47, 1.15, 4.23], "O75": [7.88, -0.12, 10.24], "O76": [0.4, 4.95, 11.64], "O77": [6.47, 1.04, 1.15], "O78": [5.71, 1.94, 10.8], "O79": [9.2, 1.17, 6.97], "O80": [3.68, -0.23, 11.14], "O81": [12.23, 7.72, 9.94], "O82": [6.06, 0.35, 7.24], "O83": [4.9, 7.29, 9.62], "O84": [0.61, 8.19, 6.52], "O85": [6.61, 7.46, 0.82], "O86": [3.38, 3.3, 2.07], "O87": [9.39, 0.37, 3.97], "O88": [9.55, -0.19, 13.25], "O90": [11.3, 11.39, 5.81], "O91": [6.36, 4.25, 5.73], "O92": [0.68, -0.7, 11.48], "O93": [4.08, 5.52, 4.75], "O94": [8.23, 2.91, 9.28], "O95": [4.04, 8.24, 3.47], "O96": [8.81, 10.34, 6.6], "O97": [9.0, 3.22, 0.87], "O98": [4.77, 11.06, 4.14], "O99": [1.33, 9.93, 1.02], "O101": [9.95, 10.13, 9.35], "O102": [12.04, 4.52, 8.87], "O103": [3.39, 1.77, 8.3], "O104": [2.08, 11.99, 4.53], "Ti105": [0.5, 3.58, 10.48]}}, {"charge": "0", "unpaired_electrons": 1, "carriers": "on or beside the defect", "lowest_of_the_charges_tried_at_fermi_levels": "above 3.69 eV and below 4.44 eV", "formation_energy_in_r2scan_ev": 1.06, "bonds_of_the_added_Ti": "O at 1.87, O at 1.92, O at 1.92, O at 1.97 Å", "atoms_with_most_spin": [{"atom": "Ti105", "spin": 0.8}], "other_minima": [{"uncorrected_energy_over_this_in_hse06_ev": 0.24, "unpaired_electrons": 1}, {"uncorrected_energy_over_this_in_hse06_ev": 0.39, "unpaired_electrons": 1, "carriers": "some trapped elsewhere in the film"}], "unpaired_electrons_tried_in_either_method": [1], "starts": {"HSE06": 4, "r²SCAN": 23}, "largest_force_ev_per_angstrom": 0.015, "relaxed_positions_of_atoms_that_moved_over_0.15_angstrom": {"La1": [8.41, 5.42, 1.34], "La2": [10.03, 11.81, 7.82], "La3": [8.09, 1.91, 2.6], "La4": [1.77, 3.14, 6.78], "La5": [11.95, 8.42, 1.89], "La6": [4.29, 1.89, 0.4], "La8": [11.18, 0.84, 5.55], "La9": [5.91, 8.26, 11.7], "La10": [8.05, 8.77, 8.34], "La12": [5.77, 8.95, 4.92], "La13": [5.01, 3.48, 4.02], "La14": [7.84, 5.25, 9.34], "La15": [11.52, 6.7, 7.71], "La16": [10.52, 9.21, 5.18], "La17": [1.87, 1.7, 3.18], "La19": [8.08, 5.8, 5.32], "La20": [8.11, 12.22, 4.87], "La21": [10.1, 7.18, 11.17], "La22": [1.97, 4.8, 1.04], "La23": [5.43, -0.25, 9.46], "La24": [12.09, 10.04, 10.23], "La25": [5.06, 6.54, 2.21], "La26": [1.64, 10.27, 6.27], "La27": [2.86, 10.9, 12.11], "La28": [4.04, 3.34, 9.69], "La29": [5.9, 11.85, 2.02], "La30": [2.88, 10.19, 2.91], "La31": [4.19, 9.25, 8.58], "La32": [8.66, 10.74, 11.29], "La33": [2.27, 7.0, 4.86], "La34": [11.0, 11.7, 1.63], "La35": [8.2, 8.89, 2.12], "La36": [10.32, 2.87, 8.4], "La37": [-0.41, 4.53, 3.96], "La38": [3.77, 0.14, 6.23], "La39": [2.51, 7.27, -1.86], "La41": [4.85, 5.89, 7.1], "O42": [1.04, 5.16, 5.87], "O43": [2.71, 9.09, 10.36], "O44": [12.19, 3.65, 2.08], "O45": [12.19, 0.68, 2.21], "O46": [8.01, 8.34, 10.72], "O48": [7.23, 10.51, 0.68], "O49": [3.29, 2.19, 5.16], "O50": [7.03, 7.45, 3.7], "O51": [9.14, 4.6, 3.56], "O52": [9.44, 6.89, 8.81], "O53": [2.17, 3.35, -0.99], "O54": [0.65, 11.03, 8.22], "O55": [12.1, 2.97, 5.05], "O56": [3.61, 5.88, 12.58], "O57": [7.36, 10.44, 3.67], "O58": [8.85, 4.37, 7.25], "O59": [11.5, 2.36, 10.54], "O60": [3.59, 11.4, 7.46], "O61": [8.82, 5.18, 11.32], "O62": [5.84, 4.24, 8.52], "O63": [3.45, 0.33, 1.94], "O64": [1.08, 6.1, 2.85], "O65": [3.05, 5.14, 8.54], "O66": [10.41, 10.13, -0.2], "O67": [1.18, 8.88, 3.88], "O68": [3.77, 8.23, 6.51], "O69": [6.73, 7.35, 6.82], "O70": [12.64, 14.32, 6.99], "O71": [4.42, 10.23, 0.9], "O72": [6.22, 10.13, 9.16], "O73": [6.3, 4.53, 2.27], "O74": [6.43, 1.1, 4.14], "O75": [7.79, -0.21, 10.2], "O76": [0.82, 5.07, 11.53], "O78": [5.6, 1.85, 10.75], "O79": [9.15, 1.15, 6.99], "O80": [3.6, -0.35, 11.1], "O81": [12.18, 7.73, 9.89], "O82": [6.02, 0.35, 7.2], "O83": [4.89, 7.27, 9.65], "O84": [0.57, 8.19, 6.53], "O85": [6.66, 7.41, 0.86], "O86": [3.4, 3.28, 2.12], "O87": [9.33, 0.4, 3.95], "O88": [9.47, -0.17, 13.2], "O90": [11.23, 11.38, 5.79], "O91": [6.34, 4.18, 5.78], "O92": [0.62, -0.8, 11.52], "O93": [4.13, 5.53, 4.7], "O94": [8.23, 2.85, 9.42], "O95": [4.07, 8.26, 3.51], "O96": [8.74, 10.28, 6.57], "O97": [9.01, 3.22, 0.81], "O98": [4.76, 11.08, 4.13], "O99": [1.29, 9.95, 1.07], "O101": [9.9, 10.09, 9.32], "O102": [11.96, 4.51, 8.82], "O103": [3.32, 1.74, 8.32], "O104": [2.05, 11.98, 4.52], "Ti105": [0.76, 3.55, 10.45]}}, {"charge": "−1", "unpaired_electrons": 0, "carriers": "on or beside the defect", "lowest_of_the_charges_tried_at_fermi_levels": "above 4.44 eV", "formation_energy_in_r2scan_ev": 4.63, "correction_included_in_hse06_ev": 0.15, "bonds_of_the_added_Ti": "O at 1.90, O at 1.92, O at 1.95, O at 2.04 Å", "other_minima": [{"uncorrected_energy_over_this_in_hse06_ev": -0.25, "unpaired_electrons": 2, "carriers": "some trapped elsewhere in the film"}, {"uncorrected_energy_over_this_in_hse06_ev": 0.07, "unpaired_electrons": 2, "carriers": "some trapped elsewhere in the film"}, {"uncorrected_energy_over_this_in_hse06_ev": 0.17, "unpaired_electrons": 0}], "unpaired_electrons_tried_in_either_method": [0, 2], "starts": {"HSE06": 5, "r²SCAN": 25}, "largest_force_ev_per_angstrom": 0.011, "relaxed_positions_of_atoms_that_moved_over_0.15_angstrom": {"La1": [8.43, 5.43, 1.34], "La2": [10.03, 11.81, 7.82], "La3": [8.09, 1.91, 2.57], "La4": [1.77, 3.17, 6.88], "La5": [11.97, 8.43, 1.9], "La6": [4.24, 1.87, 0.37], "La8": [11.2, 0.85, 5.53], "La9": [5.91, 8.22, 11.72], "La10": [8.03, 8.77, 8.32], "La12": [5.78, 8.95, 4.92], "La13": [5.01, 3.46, 4.02], "La14": [7.81, 5.24, 9.33], "La15": [11.51, 6.69, 7.72], "La16": [10.54, 9.2, 5.19], "La17": [1.87, 1.71, 3.21], "La19": [8.09, 5.79, 5.32], "La20": [8.13, 12.22, 4.85], "La21": [10.06, 7.21, 11.15], "La22": [1.99, 4.79, 1.01], "La23": [5.41, -0.22, 9.42], "La24": [12.09, 10.04, 10.22], "La25": [5.07, 6.52, 2.23], "La26": [1.64, 10.28, 6.27], "La27": [2.88, 10.87, 12.1], "La28": [3.97, 3.29, 9.69], "La29": [5.91, 11.85, 2.01], "La31": [4.2, 9.25, 8.57], "La32": [8.65, 10.76, 11.29], "La33": [2.29, 7.0, 4.87], "La34": [11.0, 11.72, 1.61], "La35": [8.22, 8.89, 2.12], "La36": [10.31, 2.85, 8.39], "La37": [-0.38, 4.53, 3.97], "La38": [3.78, 0.15, 6.22], "La39": [2.52, 7.23, -1.89], "La41": [4.86, 5.88, 7.1], "O42": [1.06, 5.16, 5.88], "O43": [2.71, 9.08, 10.35], "O44": [12.2, 3.67, 2.11], "O45": [12.16, 0.72, 2.24], "O46": [8.0, 8.37, 10.72], "O47": [9.94, 7.33, 1.25], "O48": [7.24, 10.5, 0.69], "O49": [3.3, 2.21, 5.19], "O50": [7.06, 7.45, 3.71], "O51": [9.16, 4.62, 3.56], "O52": [9.41, 6.89, 8.81], "O53": [2.14, 3.15, -0.86], "O54": [0.63, 11.04, 8.23], "O55": [12.1, 2.98, 5.07], "O56": [3.69, 5.88, 12.59], "O57": [7.37, 10.43, 3.65], "O58": [8.82, 4.35, 7.25], "O59": [11.52, 2.28, 10.48], "O60": [3.58, 11.36, 7.43], "O61": [8.77, 5.21, 11.33], "O62": [5.82, 4.23, 8.52], "O63": [3.43, 0.31, 1.96], "O64": [1.1, 6.1, 2.84], "O65": [3.06, 5.19, 8.46], "O66": [10.4, 10.15, -0.21], "O67": [1.2, 8.88, 3.89], "O68": [3.78, 8.23, 6.5], "O69": [6.74, 7.36, 6.8], "O70": [12.68, 14.3, 6.97], "O71": [4.43, 10.22, 0.9], "O72": [6.23, 10.16, 9.08], "O73": [6.33, 4.52, 2.29], "O74": [6.43, 1.1, 4.11], "O75": [7.8, -0.19, 10.18], "O76": [1.1, 5.01, 11.39], "O78": [5.58, 1.84, 10.77], "O79": [9.15, 1.14, 6.98], "O80": [3.63, -0.43, 11.09], "O81": [12.15, 7.73, 9.9], "O82": [6.07, 0.3, 7.15], "O83": [4.95, 7.28, 9.64], "O84": [0.57, 8.2, 6.54], "O85": [6.69, 7.41, 0.88], "O86": [3.42, 3.27, 2.13], "O87": [9.34, 0.41, 3.93], "O88": [9.47, -0.16, 13.19], "O90": [11.23, 11.38, 5.78], "O91": [6.34, 4.17, 5.77], "O92": [0.63, -0.82, 11.54], "O93": [4.16, 5.55, 4.65], "O94": [8.22, 2.85, 9.43], "O95": [4.08, 8.26, 3.51], "O96": [8.76, 10.27, 6.56], "O97": [9.03, 3.23, 0.8], "O98": [4.78, 11.08, 4.12], "O99": [1.3, 9.97, 1.08], "O101": [9.89, 10.09, 9.32], "O102": [11.86, 4.52, 8.82], "O103": [3.56, 1.58, 8.34], "O104": [2.06, 11.97, 4.5], "Ti105": [0.82, 3.43, 10.37]}}]}